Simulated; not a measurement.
{"formula": "MoIr5Ga4", "space_group": "P4/mmm", "property": "plasma frequency and Fermi velocity", "method": {"name": "r²SCAN", "program": "The DFT code and BoltzTraP2 26.3.1", "known_error": "In our tests on 28 metals, its plasma frequencies missed the measured ones by 13% in the median and were mostly too high, most of all in the magnets Fe and FeSn, at 1.7 and 2.6 times the measured."}, "notes": ["BoltzTraP2 interpolated the bands from 366 irreducible k-points. The sums over the Fermi surface are at 300 K, without spin–orbit coupling. The plasma frequency is Drude's, unscreened. All electrons are taken to have one mean free path λ, which isn't calculated. Correlations that make electrons heavier are left out."], "structure": {"cell": {"a": 2.895, "c": 16.744}, "sites": [["Mo", "1a", 0, 0, 0], ["Ir", "1d", 0.5, 0.5, 0.5], ["Ir", "2h", 0.5, 0.5, 0.1099], ["Ir", "2h", 0.5, 0.5, 0.3044], ["Ga", "2g", 0, 0, 0.2082], ["Ga", "2g", 0, 0, 0.4026]], "relaxed_in": "r²SCAN", "starting_structure": "a calculated one from the Alexandria database"}, "values": {"plasma_frequency_eV": 5.02, "rms_fermi_velocity_1e5_m_per_s": 6.39, "resistivity_times_mean_free_path_1e-16_ohm_m2": 13.8, "lowest_plasma_frequency_eV": 4.84, "highest_plasma_frequency_eV": 5.11, "resistivity_times_mean_free_path_along_best_axis_1e-16_ohm_m2": 13.2, "resistivity_times_mean_free_path_along_worst_axis_1e-16_ohm_m2": 15.2}, "ground_state": {"method": "r²SCAN", "program": "dft", "energy_above_hull_meV_per_atom": 57, "magnetic_order": "none"}, "notes_on_the_results": {"notes": ["The plasma frequency is 5.11 eV in the ab plane and 4.84 along c, with a root mean square of 5.02. On their own k-mesh, these sums have 0.33 states per eV and atom at the Fermi level.", "The resistivity times λ is 13.2 × 10⁻¹⁶ Ω m² in the ab plane and 15.2 along c, with a harmonic mean of 13.8."]}, "run_times": {"this_property": ["r²SCAN single point with band energies (10 atoms, 392 k-points, bands at 63 k-points): 16 s on 4 vCPUs (AMD EPYC).", "r²SCAN single point with band energies, 4 runs (10 atoms, 392 k-points): from 9 s (bands at 162 k-points) to 18 s (bands at 320 k-points) on 16 vCPUs (AMD EPYC), summing to 49 s.", "BoltzTraP2, band interpolation and Boltzmann transport, 3 runs (10 atoms): from 13 s (11 bands, 63 irreducible k-points) to 23 s (11 bands, 162 irreducible k-points) on 4 vCPUs (AMD EPYC), summing to 55 s.", "Together these used 18 vCPU-minutes."]}}